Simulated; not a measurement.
{"formula": "SrCaMnO4", "space_group": "I4mm", "property": "band gap", "method": {"name": "HSE06, without phonons or spin–orbit coupling", "program": "dft", "known_error": "In our tests on 44 magnetic insulators of 3d metals, HSE06 missed the measured gap, mostly an edge of absorption, by 0.7 eV on average, and was usually too wide."}, "notes": ["Whether the gap is direct is judged in the zone of the magnetic cell, which is twice as large as the crystal's primitive cell and folds its bands.", "The remaining notes are on the crystal's structure and ground state.", "r²SCAN+U can choose the wrong magnetic order, or give one to a crystal that really has none."], "structure": {"cell": {"a": 3.742, "c": 12.171}, "sites": [["Sr", "2a", 0, 0, 0], ["Ca", "2a", 0, 0, 0.289], ["Mn", "2a", 0, 0, 0.648], ["O", "2a", 0, 0, 0.4855], ["O", "2a", 0, 0, 0.8037], ["O", "4b", 0, 0.5, 0.151]], "relaxed_in": "r²SCAN+U (U = 1.7 eV on Mn)", "starting_structure": "a calculated one from the Materials Project"}, "values": {"band_gap_eV": 2.45, "gap_type": "direct", "least_direct_gap_eV": 2.45, "sizes_of_the_largest_moments_within_atomic_spheres_μB": {"Mn": 2.55}}, "ground_state": {"method": "r²SCAN+U", "program": "dft", "energy_above_hull_meV_per_atom": 18, "band_gap_eV": 1.3, "magnetic_order": "antiferromagnetic"}, "run_times": {"this_property": ["HSE06 single point with band energies (14 atoms, 36 k-points, bands at 3 k-points, spin-polarised): 30 s on 16 vCPUs (AMD EPYC)."]}}